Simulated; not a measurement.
{"formula": "PdAu4Sn", "space_group": "C2/m", "property": "band gap", "method": {"name": "HSE06, without phonons or spin–orbit coupling", "program": "dft", "known_error": "In our tests HSE06 closed several narrow gaps, of up to 0.3 eV, and an optical one of 0.75 eV. A zero can also be false where the real crystal has a lower symmetry."}, "values": {"band_gap_eV": 0.0, "band_gap_with_spin_orbit_eV": null}, "structure": {"cell": {"a": 9.561, "b": 4.24, "c": 5.645, "beta": 110.64}, "sites": [["Pd", "2a", 0, 0, 0], ["Au", "4i", 0.3333, 0, 0.1627], ["Au", "4i", 0.3339, 0, 0.6707], ["Sn", "2c", 0, 0, 0.5]], "relaxed_in": "r²SCAN", "starting_structure": "a calculated one from the Alexandria database"}, "ground_state": {"method": "r²SCAN", "program": "dft", "energy_above_hull_meV_per_atom": 70, "band_gap_eV": 0.0, "band_gap_with_spin_orbit_eV": 0.0, "magnetic_order": "none"}, "notes_on_the_results": {"notes": ["HSE06 with spin–orbit coupling wasn't run, since so plain a metal would have no gap with it either."]}, "run_times": {"this_property": ["HSE06 single point with band energies (6 atoms, 135 k-points, bands at 10 k-points): 22 s on 16 vCPUs (AMD EPYC)."]}}